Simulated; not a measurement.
{"formula": "K5IrO6", "space_group": "C2/m", "property": "Bader charges", "method": {"name": "r²SCAN, with Bader's analysis of the density", "program": "our DFT code", "known_error": "In our tests on over 100 crystals, our DFT code's and VASP's mean charges of an element differed by 0.01 e in the median, and by about 0.3 e at most, in perchlorates, where our DFT code's match a calculation with all the electrons."}, "notes": ["Sites are numbered by element in the order of the structure's list, and are given only where an element's atoms differ by 0.05 e or more.", "A Bader charge is not an oxidation state: in a salt it's usually smaller, and in an alloy it also counts how the atoms share the space.", "Our own script averages the atoms' charges, and gives any maximum of the density on a bond between two like atoms of a non-metal or metalloid to those atoms.", "The values leave out spin–orbit coupling.", "The remaining notes are on the crystal's structure and ground state.", "The magnetic orders were compared without spin–orbit coupling, which is strong on Ir, and can change which is lowest.", "r²SCAN can choose the wrong magnetic order, or give one to a crystal that really has none."], "caution": "The crystal's structure or ground state is in some doubt; see the notes after the results.", "structure": {"cell": {"a": 6.342, "b": 10.876, "c": 6.154, "beta": 110.34}, "sites": [["K", "2a", 0, 0, 0], ["K", "4g", 0, 0.3312, 0], ["K", "4h", 0, 0.166, 0.5], ["Ir", "2d", 0, 0.5, 0.5], ["O", "4i", 0.3185, 0, 0.6897], ["O", "8j", 0.1892, 0.3743, 0.695]], "relaxed_in": "r²SCAN", "starting_structure": "a calculated one from the Alexandria database"}, "values": {"mean_charges_e": {"K": 0.83, "Ir": 2.38, "O": -1.09}, "charges_of_unlike_sites_e": {"O1": -1.06, "O2": -1.1}, "mean_basin_volumes_Å3": {"K": 19.2, "Ir": 10.5, "O": 15.4}}, "ground_state": {"method": "r²SCAN", "program": "our DFT code", "energy_above_hull_meV_per_atom": 0, "magnetic_order": "antiferromagnetic"}, "notes_on_the_results": {"notes": ["The remaining notes are on the crystal's structure and ground state.", "In its magnetic order, a distortion strains the crystal by up to 0.4% and shifts atoms by up to 0.05 Å, which is averaged out in the structure that is given.", "Without a U, the gap in r²SCAN of a compound with moments on an open d shell can be several times too narrow."]}, "run_times": {"this_property": ["Our DFT code, r²SCAN single point with Bader charges (24 atoms, 108 k-points, spin-polarised): 95 s on 16 vCPUs (Intel Xeon)."]}}